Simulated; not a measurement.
{"formula": "Ba20As11", "space_group": "P-1", "property": "electric field gradients and quadrupole couplings", "method": {"name": "r²SCAN+rVV10", "program": "dft", "known_error": "In our tests on 74 crystals, none a known magnet or with a U, 83 quadrupole couplings lay typically 10% from the measured ones, but small ones can be far off, and in four salts with nearly degenerate d orbitals Fe's Mössbauer splittings were mostly 1.6 to 3 times too large."}, "notes": ["The gradients are for atoms at rest. Vzz is the tensor's principal value of largest size. A coupling is the size of eQVzz/h, for the isotope's tabulated quadrupole moment Q (Stone, IAEA, INDC(NDS)-0833, 2021). A site's number counts its element's sites in the structure's order.", "The gradients are those of the magnetic state, whose order, uneven filling of the orbitals or slight distortion can give a site a gradient or an asymmetry that the structure's symmetry forbids. Where it makes a site's atoms differ, the largest is given. An NQR line leaves out the hyperfine field of that order, which would split it."], "caution": "Some of these results are doubtful; see the notes after them.", "structure": {"cell": {"a": 9.553, "b": 9.602, "c": 14.463, "alpha": 84.17, "beta": 89.75, "gamma": 80.12}, "sites": [["Ba", "2i", 0.0399, 0.8379, 0.7981], ["Ba", "2i", 0.0368, 0.5626, 0.3684], ["Ba", "2i", 0.1344, 0.3534, 0.9525], ["Ba", "2i", 0.1398, 0.0598, 0.5673], ["Ba", "2i", 0.193, 0.7675, 0.1533], ["Ba", "2i", 0.3017, 0.2013, 0.3361], ["Ba", "2i", 0.3297, 0.9727, 0.9271], ["Ba", "2i", 0.3578, 0.6693, 0.5402], ["Ba", "2i", 0.4547, 0.1931, 0.7047], ["Ba", "2i", 0.4793, 0.409, 0.1285], ["As", "1a", 0, 0, 0], ["As", "2i", 0.1264, 0.4335, 0.1705], ["As", "2i", 0.1937, 0.8912, 0.3607], ["As", "2i", 0.2765, 0.3589, 0.5266], ["As", "2i", 0.3667, 0.8587, 0.7206], ["As", "2i", 0.4735, 0.261, 0.9238]], "relaxed_in": "r²SCAN+rVV10", "starting_structure": "a calculated one from the Open Quantum Materials Database"}, "values": {"sites": {"Ba1": {"Vzz_1e21_V_per_m2": 7.21, "asymmetry": 0.62, "isotope": "137Ba", "quadrupole_coupling_size_MHz": 41.1, "highest_NQR_line_MHz": 21.8}, "Ba2": {"Vzz_1e21_V_per_m2": 6.3, "asymmetry": 0.62, "isotope": "137Ba", "quadrupole_coupling_size_MHz": 35.9, "highest_NQR_line_MHz": 19.1}, "Ba3": {"Vzz_1e21_V_per_m2": 9.38, "asymmetry": 0.49, "isotope": "137Ba", "quadrupole_coupling_size_MHz": 53.5, "highest_NQR_line_MHz": 27.8}, "Ba4": {"Vzz_1e21_V_per_m2": 4.23, "asymmetry": 0.69, "isotope": "137Ba", "quadrupole_coupling_size_MHz": 24.2, "highest_NQR_line_MHz": 13.0}, "Ba5": {"Vzz_1e21_V_per_m2": 3.63, "asymmetry": 0.67, "isotope": "137Ba", "quadrupole_coupling_size_MHz": 20.7, "highest_NQR_line_MHz": 11.1}, "Ba6": {"Vzz_1e21_V_per_m2": -3.06, "asymmetry": 0.77, "isotope": "137Ba", "quadrupole_coupling_size_MHz": 17.5, "highest_NQR_line_MHz": 9.55}, "Ba7": {"Vzz_1e21_V_per_m2": 3.0, "asymmetry": 0.7, "isotope": "137Ba", "quadrupole_coupling_size_MHz": 17.1, "highest_NQR_line_MHz": 9.22}, "Ba8": {"Vzz_1e21_V_per_m2": -6.46, "asymmetry": 0.52, "isotope": "137Ba", "quadrupole_coupling_size_MHz": 36.9, "highest_NQR_line_MHz": 19.2}, "Ba9": {"Vzz_1e21_V_per_m2": -6.04, "asymmetry": 0.65, "isotope": "137Ba", "quadrupole_coupling_size_MHz": 34.5, "highest_NQR_line_MHz": 18.4}, "Ba10": {"Vzz_1e21_V_per_m2": -3.9, "asymmetry": 0.96, "isotope": "137Ba", "quadrupole_coupling_size_MHz": 22.2, "highest_NQR_line_MHz": 12.7}, "As1": {"Vzz_1e21_V_per_m2": 6.89, "asymmetry": 0.48, "Vzz_axis": "at 74° to its shortest bond (to Ba)", "isotope": "75As", "quadrupole_coupling_size_MHz": 51.8, "highest_NQR_line_MHz": 26.9}, "As2": {"Vzz_1e21_V_per_m2": 2.06, "asymmetry": 0.62, "Vzz_axis": "towards a neighbouring Ba", "isotope": "75As", "quadrupole_coupling_size_MHz": 15.5, "highest_NQR_line_MHz": 8.24}, "As3": {"Vzz_1e21_V_per_m2": 1.99, "asymmetry": 0.89, "Vzz_axis": "at 59° to its shortest bond (to Ba)", "isotope": "75As", "quadrupole_coupling_size_MHz": 15.0, "highest_NQR_line_MHz": 8.42}, "As4": {"Vzz_1e21_V_per_m2": 2.4, "asymmetry": 0.43, "Vzz_axis": "towards a neighbouring Ba", "isotope": "75As", "quadrupole_coupling_size_MHz": 18.0, "highest_NQR_line_MHz": 9.29}, "As5": {"Vzz_1e21_V_per_m2": 3.32, "asymmetry": 0.27, "Vzz_axis": "towards a neighbouring Ba", "isotope": "75As", "quadrupole_coupling_size_MHz": 24.9, "highest_NQR_line_MHz": 12.6}, "As6": {"Vzz_1e21_V_per_m2": -1.35, "asymmetry": 0.69, "Vzz_axis": "at 55° to its shortest bond (to Ba)", "isotope": "75As", "quadrupole_coupling_size_MHz": 10.1, "highest_NQR_line_MHz": 5.45}}}, "ground_state": {"method": "r²SCAN+rVV10", "program": "dft", "energy_above_hull_meV_per_atom": 54, "magnetic_order": "ferromagnetic", "kind_of_order_is_decided_in_this_method": false}, "notes_on_the_results": {"notes": ["By Löwdin's projections, As1's p orbital along the axis of Vzz holds 1.32 electrons, and the two across it 1.35 each on average; As4's p orbital along the axis of Vzz holds 1.34 electrons, and the two across it 1.35 each on average; As5's p orbital along the axis of Vzz holds 1.35 electrons, and the two across it 1.35 each on average. These counts move charge from anions to cations, so they compare only between sites with like neighbours, and to about 0.03 electron. In our tests an imbalance of under 0.2 electron followed the gradient poorly.", "At Ba1, Ba2, Ba3, Ba4, Ba5, Ba6, Ba7, Ba8, Ba9 and Ba10, a coarser mesh of k-points may change the gradient by up to a quarter, or by 0.04 × 10²¹ V/m² where it is small.", "Where the asymmetry is near 1, Vzz's sign and axis say little.", "The remaining notes are on the crystal's structure and ground state.", "The magnetic order is undecided, since the lowest states are too close to rank with confidence. DFT often gives a metal weak moments that the real one lacks, so this one's may not be real."]}, "run_times": {"this_property": ["r²SCAN+rVV10 single point with electric field gradients, 2 runs (31 atoms, spin-polarised): 5.1 min (48 k-points) and 13 min (90 k-points) on 16 vCPUs (Intel Xeon).", "r²SCAN+rVV10 single point (31 atoms, 80 k-points, spin-polarised): 14 min on 16 vCPUs (Intel Xeon).", "Together these used 8.6 vCPU-hours."]}}